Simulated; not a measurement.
{"formula": "HfB12", "space_group": "Fm-3m", "property": "dilute substitutional solute", "of": {"solute": "Cu"}, "method": {"name": "r²SCAN supercell, relaxed in a fixed cell and corrected for its strain", "program": "dft", "known_error": "In pure non-magnetic metals, plain r²SCAN missed 22 measured heats of solution by 0.13 eV on average and up to 0.5, 32 changes of volume by 0.6 Å³ and up to 3.8, with transition metals' the worst, and 18 bindings with a vacancy by 0.07 eV and up to 0.2, and all three heats at saturation were 0.3 to 0.7 eV too high; no compound was checked."}, "notes": ["One atom of Cu took the place of one of Hf or B in a supercell of 104 atoms that repeats every 10.4 Å, and the atoms were relaxed in the fixed cell. Each of two unlike sites was calculated.", "The values leave out spin–orbit coupling."], "caution": "Some of these results are doubtful; see the notes after them.", "values": {"replaces": "Hf", "heat_of_solution_from_its_element_eV": 1.54, "chemical_potential_of_the_replaced_atom_for_that_heat_from_its_element_eV": -3.21, "heat_of_solution_at_saturation_eV": 1.54, "change_of_volume_Å3_per_solute_atom": 0.9, "strongest_binding_with_a_neighbouring_vacancy_eV": null}, "structure": {"cell": {"a": 7.373}, "sites": [["Hf", "4a", 0, 0, 0], ["B", "48i", 0.5, 0.1698, 0.1698]], "relaxed_in": "r²SCAN", "starting_structure": "a calculated one from the Materials Project"}, "ground_state": {"method": "r²SCAN", "program": "dft", "energy_above_hull_meV_per_atom": 52, "magnetic_order": "none"}, "notes_on_the_results": {"notes": ["With a lone vacancy of B, a check fails. It seems to shift the Fermi level of so small a supercell, which can make its energy far too high. So any figure below for the binding energy is only as calculated, and doesn't count as a value.", "Its heat of solution on Hf is 1.54 eV, counted from fcc Cu (space group Fm-3m). By these energies the host lies above a mixture of other phases, and so can't grow in equilibrium. The conditions that those would set stand in for its growth, with a chemical potential, counted from the element at 0 K, of −3.21 eV for Hf. The heat would be 3.02 eV on B. None of the compounds of Cu that were calculated would form first in that growth, so the heat at saturation is the same. The higher the heat at saturation, the less dissolves. The host lies 52 meV per atom above its competing phases of other formulas, and is taken as level with them for the chemical potentials, which is a convention: setting them by the host and some of those phases could move a heat by many times that much.", "With the Cu on Hf, relaxing moves the nearest atoms: 24 B by between 0.26 Å inwards and 0.29 Å outwards. The Cu ends 0.88 Å off the site, and as nearest neighbours has 9 B at 2.15 to 2.43 Å. By the cell's stress and the host's bulk modulus, each atom of Cu would swell the crystal by 0.9 Å³, or 12% of a mean atom's volume. Relaxed again without the solute, the supercell stays 0.10 eV above the undistorted crystal, so the solute is set against the undistorted one, with only 0.05 eV taken off for that. The Cu has next to no moment.", "On B the Cu would change the volume by +7.8 Å³, and has 7 B at 1.86 to 2.22 Å.", "With a vacancy of B at 2.74 Å, the Cu moves over half way into the empty site, and the cell lies 0.53 eV under the two apart. That can part into other defects than those two, so it isn't counted as a binding, though it may be bound.", "No site between the atoms was calculated. Each cell was relaxed again after the Cu, or a lone vacancy's neighbour, had been pushed 0.3 Å off its place, so that no symmetry could hold it. That lowered the cell's energy by 0.66 eV for the lone Cu on Hf, 0.15 eV for the lone Cu on B, 0.74 eV for the pair with a vacancy of B at 2.74 Å and 1.41 eV for the lone vacancy of B, and the results above are for those forms. A lower form may still have been missed. Zero-point motion and the entropy of vibrations are left out."]}, "run_times": {"this_property": ["Choice of a supercell: 3 s on 16 vCPUs (AMD EPYC).", "r²SCAN single point (13 atoms, 12×12×12 k-mesh): 10 s on 4 vCPUs (AMD EPYC).", "r²SCAN single point, 2 runs (13 atoms, 12×12×12 k-mesh): 10 to 11 s each on 4 vCPUs (AMD EPYC).", "r²SCAN single point, 21 runs: from 16 s (104 atoms, 3×3×3 k-mesh, spin-polarised) to 5.2 min (103 atoms, 6×6×6 k-mesh) on 16 vCPUs, summing to 60 min.", "r²SCAN relaxation in a fixed cell, 16 runs (3×3×3 k-mesh): from 13 s (104 atoms, 4 steps) to 3.6 min (103 atoms, 23 steps) on 16 vCPUs (AMD EPYC), summing to 21 min.", "Together these used 22 vCPU-hours.", "Its runs, timed or not, include those on the perfect crystal, but not any shared ones behind its elements' energies and its competing phases."]}}